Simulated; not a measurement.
{"formula": "Hf7ZrO16", "space_group": "P-1", "property": "Seebeck coefficient against doping and temperature", "of": {"carriers": "holes"}, "method": {"name": "Boltzmann equation at a constant relaxation time, on r²SCAN's bands with spin–orbit coupling", "program": "The DFT code and BoltzTraP2 26.3.1"}, "notes": ["BoltzTraP2 interpolated the bands from 318 k-points that symmetry leaves distinct, and misses further points near the edges by about 4 meV.", "Each mass is that of one parabolic band with as many holes and the same conductivity or Seebeck coefficient.", "While one sign of carrier conducts, the coefficient depends on how the relaxation time changes with energy, and not on its length. The second set of values has scattering in proportion to the density of states, which in doped crystals missed measurements by more, nearly always falling short, and sometimes had the wrong sign.", "The highest power factor is sought among the dopings of 10¹⁷ to 10²¹ per cm³ that give the coefficient the carriers' own sign, and leave the Fermi level within 0.5 eV of the gap.", "Doping only moves the Fermi level in the static crystal's bands, which is crude at 10²¹ per cm³. Phonon drag and polarons are left out, and whether the crystal can be so doped or so heated isn't calculated.", "The remaining notes are on the crystal's structure and ground state.", "The gap in r²SCAN is typically 20 to 30% too narrow, by our tests."], "caution": "Some of these results are doubtful; see the notes after them.", "values": {"net_doping_per_cm3": [1e+18, 1e+19, 1e+20, 1e+21], "seebeck_coefficient_microvolt_per_K": {"300 K": [678, 480, 285, 98], "600 K": [742, 543, 345, 148], "900 K": [775, 577, 378, 181]}, "seebeck_coefficient_with_scattering_by_density_of_states_microvolt_per_K": {"300 K": [620, 423, 237, 96], "600 K": [717, 519, 322, 134], "900 K": [751, 552, 354, 156]}, "seebeck_coefficient_by_axis_microvolt_per_K": {"best conducting": {"300 K": [690, 492, 297, 110], "600 K": [742, 543, 344, 139], "900 K": [763, 564, 365, 161]}, "second": {"300 K": [669, 471, 276, 79], "600 K": [737, 538, 341, 151], "900 K": [778, 579, 381, 187]}, "third": {"300 K": [622, 424, 230, 81], "600 K": [781, 583, 391, 245], "900 K": [874, 676, 479, 292]}}, "conductivity_over_relaxation_time_1e18_per_ohm_m_s": {"300 K": [0.011, 0.11, 1.1, 10], "600 K": [0.01, 0.1, 1.0, 9.5], "900 K": [0.009, 0.09, 0.89, 8.4]}, "conductivity_over_relaxation_time_by_axis_1e18_per_ohm_m_s": {"best conducting": {"300 K": [0.019, 0.19, 1.9, 20], "600 K": [0.018, 0.18, 1.8, 18], "900 K": [0.016, 0.16, 1.6, 14]}, "second": {"300 K": [0.012, 0.12, 1.2, 11], "600 K": [0.011, 0.11, 1.1, 9.5], "900 K": [0.0094, 0.094, 0.94, 8.8]}, "third": {"300 K": [0.0018, 0.018, 0.17, 0.97], "600 K": [0.0014, 0.014, 0.14, 1.4], "900 K": [0.0018, 0.018, 0.18, 2.0]}}, "fermi_level_below_the_valence_band_top_eV": {"300 K": [-0.14, -0.08, -0.01, 0.08], "600 K": [-0.33, -0.21, -0.09, 0.06], "900 K": [-0.54, -0.36, -0.18, 0.03]}, "conductivity_mass_in_electron_masses": {"300 K": [2.6, 2.6, 2.6, 2.7], "600 K": [2.8, 2.8, 2.8, 3.0], "900 K": [3.1, 3.1, 3.2, 3.4]}, "seebeck_mass_in_electron_masses": {"300 K": [4.2, 4.2, 4.2, 3.5], "600 K": [3.4, 3.4, 3.4, 3.0], "900 K": [3.0, 3.0, 2.9, 2.7]}, "highest_power_factor_over_relaxation_time_1e10_W_per_m_K2_s": {"300 K": 13, "600 K": 22, "900 K": 27}, "doping_at_that_power_factor_per_cm3": {"300 K": 4e+20, "600 K": 7e+20, "900 K": 1e+21}, "seebeck_coefficient_at_that_power_factor_microvolt_per_K": {"300 K": 163, "600 K": 177, "900 K": 184}, "gap_of_these_bands_eV": 4.49}, "structure": {"cell": {"a": 8.501, "b": 8.502, "c": 9.49, "alpha": 110.88, "beta": 108.04, "gamma": 104.81}, "sites": [["Hf", "2i", 0.1248, 0.1172, 0.284], ["Hf", "2i", 0.1249, 0.6171, 0.784], ["Hf", "2i", 0.1667, 0.4087, 0.0337], ["Hf", "2i", 0.166, 0.9085, 0.5341], ["Hf", "2i", 0.3331, 0.091, 0.9659], ["Hf", "2i", 0.3327, 0.59, 0.4655], ["Hf", "2i", 0.375, 0.3833, 0.7161], ["Zr", "2i", 0.3758, 0.8832, 0.2169], ["O", "2i", 0.0886, 0.1317, 0.887], ["O", "2i", 0.0887, 0.6315, 0.387], ["O", "2i", 0.1094, 0.6458, 0.0139], ["O", "2i", 0.1103, 0.1475, 0.5154], ["O", "2i", 0.1317, 0.345, 0.2349], ["O", "2i", 0.1318, 0.8452, 0.7348], ["O", "2i", 0.2442, 0.9525, 0.3635], ["O", "2i", 0.2447, 0.4518, 0.8629], ["O", "2i", 0.2551, 0.0494, 0.1371], ["O", "2i", 0.2552, 0.5479, 0.637], ["O", "2i", 0.3667, 0.1546, 0.7648], ["O", "2i", 0.3678, 0.6529, 0.2649], ["O", "2i", 0.3896, 0.3528, 0.4847], ["O", "2i", 0.3895, 0.8528, 0.9837], ["O", "2i", 0.4098, 0.8668, 0.612], ["O", "2i", 0.4113, 0.368, 0.1122]], "relaxed_in": "r²SCAN", "starting_structure": "an ordered model of a disordered alloy, made by putting other elements into a structure from the Materials Project or the Crystallography Open Database and relaxing it with the learned potential PET-OMat"}, "ground_state": {"method": "r²SCAN", "program": "dft", "energy_above_hull_meV_per_atom": 0, "magnetic_order": "none"}, "notes_on_the_results": {"notes": ["The bands have a gap of 4.49 eV, against a gap of 4.50 eV without spin–orbit coupling.", "Within 0.3 eV of their top, the valence bands have maxima at Γ (one valley), at Γ (one valley, 0.19 eV lower) and at a point near k = (0.12, −0.12, 0.23) (2 valleys, 0.25 eV lower). Here k is in the reciprocal axes of the conventional cell. Valleys with a barrier of under 15 meV between them count as one.", "The values without an axis are for grains of all orientations side by side. In so low a symmetry the axes are the conductivity's principal ones, which are found anew at each doping and temperature. It can conduct under 5% as well along the third as it does at best, so the coefficient there is of little use."], "on_the_method": {"known_error": "In our only tests with gaps over 1 eV in r²SCAN, on three oxides and TiCoSb, whose gaps reach 2.2 eV, it fell short of all 14 measured coefficients, typically by a third."}}, "run_times": {"this_property": ["r²SCAN+SOC single point with band energies, 7 runs (48 atoms, 3×3×3 k-mesh): from 2.5 min (bands at 14 k-points) to 4.4 min (bands at 60 k-points) on 16 vCPUs (AMD EPYC), summing to 27 min.", "BoltzTraP2, band interpolation and Boltzmann transport (48 atoms, 35 bands, 318 irreducible k-points): 8 s on 4 vCPUs (AMD EPYC).", "BoltzTraP2, band interpolation and search for valleys (48 atoms, 35 bands, 318 irreducible k-points): 3 s on 4 vCPUs (AMD EPYC).", "Together these used 7.3 vCPU-hours."]}}